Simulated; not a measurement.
{"formula": "Pb5Ge3O11", "space_group": "P3", "property": "the elastic constants, and the bulk, shear and Young's moduli, in a hybrid", "method": {"name": "small strains in a hybrid, starting from the crystal as relaxed in PBE0", "program": "dft", "run_in": "PBE0", "as_run": ["The DFT code strained the relaxed crystal in PBE0. Its stresses are corrected for a coarse k-mesh by runs of r²SCAN."], "in_general": "The crystal is strained slightly along each independent direction, in the hybrid that relaxed it and its own magnetic order. Each cell's atoms are relaxed on a coarse k-mesh, and r²SCAN's change of stress on a fine one corrects for that, except in a magnetic or correlated insulator, or where a strain nearly closes r²SCAN's gap. The moduli are Hill's means at 0 K. The DFT code relaxes the crystal and each strained cell's atoms, and gives the stresses. Our own scripts combine them and fit the constants."}, "notes": ["The DFT code strained the relaxed crystal in PBE0. Its stresses are corrected for a coarse k-mesh by runs of r²SCAN."], "values": {"bulk_modulus_in_GPa": 32, "shear_modulus_in_GPa": 21, "Young's_modulus_in_GPa": 52}, "structure": {"cell": {"a": 10.363, "c": 10.816}, "sites": [["Pb", "1a", 0, 0, 0], ["Pb", "1a", 0, 0, 0.3241], ["Pb", "1a", 0, 0, 0.6407], ["Pb", "1b", "1/3", "2/3", 0.3299], ["Pb", "1b", "1/3", "2/3", 0.6735], ["Pb", "1b", "1/3", "2/3", 0.9913], ["Pb", "3d", 0.3958, 0.0542, 0.51], ["Pb", "3d", 0.4042, 0.0757, 0.1382], ["Pb", "3d", 0.4063, 0.3356, 0.8528], ["Ge", "3d", 0.0548, 0.7173, 0.1667], ["Ge", "3d", 0.054, 0.3279, 0.8306], ["Ge", "3d", 0.0659, 0.7104, 0.4684], ["O", "3d", 0.0255, 0.6285, 0.3157], ["O", "3d", 0.0852, 0.8346, 0.8687], ["O", "3d", 0.1556, 0.5239, 0.8319], ["O", "3d", 0.1688, 0.416, 0.1496], ["O", "3d", 0.1628, 0.1681, 0.4853], ["O", "3d", 0.1919, 0.1442, 0.1578], ["O", "3d", 0.1981, 0.4617, 0.4717], ["O", "3d", 0.2869, 0.0309, 0.6884], ["O", "3d", 0.3578, 0.0936, 0.9385], ["O", "3d", 0.4294, 0.4165, 0.0598], ["O", "3d", 0.4331, 0.4264, 0.5757]], "relaxed_in": "PBE0", "starting_structure": "a measured one from the Crystallography Open Database"}, "notes_on_the_results": {"notes": ["Elastic constants in GPa (atoms relaxed under strains of about 1%, x along a and y in the plane of a and b): C₁₁ = 64.1, C₁₂ = 23.2, C₁₃ = 11.5, C₃₃ = 70.2, C₄₄ = 18.7, C₁₄ = 0.1, C₁₅ = −2.0.", "A polycrystal, by Hill's mean: bulk modulus 32.3 GPa, shear modulus 21.3 GPa, Young's modulus 52.4 GPa, Poisson's ratio 0.23.", "Held at the hybrid's lattice and not its own, and with its atoms relaxed, r²SCAN gives a bulk modulus of 32.4 GPa and a shear modulus of 21.3 GPa."]}, "run_times": {"this_calculation": ["r²SCAN relaxation in a fixed cell for the elastic constants, 5 runs (57 atoms, 18 k-points): from 71 s (6 steps) to 6.1 min (8 steps) on 16 vCPUs, summing to 15 min.", "PBE0 relaxation in a fixed cell for the elastic constants, 4 runs (57 atoms, 3 k-points, 6 steps): 65 to 93 s each on 16 vCPUs (AMD EPYC), summing to 5.0 min.", "r²SCAN single point for the elastic constants, 4 runs (57 atoms, 3 k-points): 16 to 17 s each on 4 vCPUs (AMD EPYC), summing to 67 s.", "r²SCAN single point for the elastic constants, 4 runs (57 atoms, 18 k-points): 21 to 82 s each on 16 vCPUs, summing to 2.7 min.", "Together these used 6.0 vCPU-hours."]}}